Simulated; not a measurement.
{"formula": "MgCdTe2", "space_group": "P-4m2", "property": "point defect", "of": {"defect": "Mg vacancy"}, "method": {"name": "r²SCAN+rVV10 supercell at one k-point, searched from several starting structures in PBEsol, corrected for its size, and set against HSE06's band edges", "program": "VASP 6.6.1, with our DFT code for the band edges and the permittivity, and pydefect 0.10.1 for the correction", "known_error": "This sort of defect wasn't checked systematically, but donors' levels deeper than 0.1 eV were 0.4 eV from measured ones on average, and anion vacancies' 0.6 eV, and localised holes were up to 0.8 eV too deep; formation energies were 0.5 eV off for Schottky and Frenkel pairs, nearly all in halides, and a like calculation of neutral oxygen vacancies was 0.8 eV off."}, "notes": ["Charges from +4 to −2 were calculated, in a supercell of 48 atoms whose images lie 12.1 Å apart. There, at one mean-value k-point, away from Γ, VASP relaxed 33 defect structures with PBEsol, and then, with r²SCAN+rVV10, the best at each charge that the defect held. A relaxation stops, often at its first step in the second functional, once it is predicted to gain under 4 meV more in the first or 8 meV in the second, and that gain is counted. One that runs out of steps may have up to 50 meV left. The size correction (after Kumagai and Oba) uses a static permittivity of 8.6 to 8.7 by axis.", "At a charge of 0 or above, the vacancy's holes can bond the anions around it in many ways. So further starting structures brought those anions together, or moved one towards the empty site. The most promising new structures, if any, were also relaxed in r²SCAN+rVV10, and count where it finds them clearly lower. A still lower one isn't ruled out.", "The remaining notes are on the crystal's structure and ground state.", "The gap in r²SCAN+rVV10 is typically 20 to 30% too narrow, by our tests.", "With spin–orbit coupling a gap in r²SCAN+rVV10 is usually too narrow, so it needn't be nearer the real one than the gap without."], "caution": "Some of these results are doubtful; see the notes after them.", "values": {"host_band_gap_eV": 2.37, "stable_charges": [2, -1, -2], "further_charges_may_be_stable": true, "transition_levels": [{"charges": "+2/-1", "above_valence_band_eV": null, "below_conduction_band_eV": null}, {"charges": "-1/-2", "above_valence_band_eV": 1.17, "below_conduction_band_eV": 1.2, "kind": "hole localised at the defect"}], "formation_energy_with_fermi_level_at_valence_band_top_eV": {"+3": 1.61, "+2": 1.5, "0": 2.24, "-1": 2.58, "-2": 3.75}, "formation_energy_with_fermi_level_in_mid_gap_eV": 1.38, "growth_for_these_energies": {"favours_the_defect": "most", "chemical_potentials_from_elements_at_0_K_eV": {"Mg": -1.97}, "in_equilibrium_with": ["solid MgTe from the Materials Project", "solid MgTe₂ from the Materials Project"]}, "opposite_growth": {"chemical_potentials_from_elements_at_0_K_eV": {"Mg": -1.02}, "in_equilibrium_with": ["elemental Cd", "solid CdTe from the Materials Project", "solid MgTe from the Materials Project"], "adds_to_formation_energy_eV": 0.95}, "unpaired_electrons": {"+2": 0, "-1": 1, "-2": 0}, "capture_of_a_carrier": {"charge_before": -1, "captures": "electron", "zero_phonon_line_eV": 1.2, "relaxation_energy_eV": 0.39, "mean_phonon_energy_meV": 16, "huang_rhys_factor": 24.0, "classical_barrier_to_nonradiative_capture_eV": 0.42, "emission_peak_if_radiative_eV": 0.81, "emission_width_at_300_K_eV": 0.34}}, "structure": {"cell": {"a": 4.589, "c": 6.454}, "sites": [["Mg", "1a", 0, 0, 0], ["Cd", "1c", 0.5, 0.5, 0.5], ["Te", "2g", 0, 0.5, 0.2445]], "relaxed_in": "r²SCAN+rVV10", "starting_structure": "a calculated one from the Materials Project"}, "ground_state": {"method": "r²SCAN+rVV10", "program": "our DFT code", "energy_above_hull_meV_per_atom": 3, "magnetic_order": "none"}, "notes_on_the_results": {"notes": ["Aligned by the mean electrostatic potential, HSE06's valence-band top lies 0.25 eV below r²SCAN+rVV10's, and its conduction-band bottom 0.12 eV above r²SCAN+rVV10's, whose gap is 2.00 eV with the supercell's settings. These values leave out spin–orbit coupling, which narrows the ground state's gap by 0.25 eV. Unless it is said below, a deep level stays put while those edges move, so its depth changes by that edge's shift.", "The level (+2/−1) isn't settled, since if the localised hole comes out too deep, it comes out too near the valence band. The crossing (+2/−2) doesn't depend on that, and lies 0.56 eV above the valence-band top. At the level (−1/−2) the hole is localised on a single Te (one with 2 Cd and 1 Mg neighbours). Its energy is taken from the orbital that it empties, in the distorted cell with that orbital filled, since r²SCAN would spread it out, and moves with the valence-band top from r²SCAN to HSE06.", "At a charge of −2, its 4 nearest Te (at first 2.78 Å away) move about 0.25 Å inwards. At a charge of +2, one Te atom nearby moves 3.4 Å, into the empty site, and then has 3 Te at 2.93 to 2.99 Å. At a charge of −1 the defect has the localised hole. 63% of its orbital is on one Te. The Te's bond to Mg, of 2.74 Å, lengthens by 0.09 Å, and its 2 bonds to Cd, of 2.77 Å, lengthen by 0.10 Å. The Te moves 0.40 Å relative to those neighbours.", "At a charge of 0 it or the atoms near it can rearrange, but the best such structure that was found misses being stable by 0.02 eV where it comes nearest: its 4 nearest Te (at first 2.78 Å away) move by 0.3 to 0.6 Å inwards, and two Te have formed a bond of 2.84 Å.", "These energies put the crystal 3 meV per atom above its competing phases of other formulas, which is within the functional's error, so it is taken as level with them, which narrows the chemical potentials' range or fixes them.", "At a charge of −1 the defect can capture an electron from the conduction-band bottom, which frees 1.20 eV. The atoms then move, by 6.8 amu^½ Å in mass-weighted distance, and give 0.39 eV to phonons, so the emission peaks at 0.81 eV. Of that relaxation, 0.09 eV is the correction for the cell's size, mostly for the ions' polarisation beyond it. The motion and its forces are only those within the cell. By the forces that set off that motion, the phonons' mean energy is 16 meV, and so the Huang–Rhys factor is 24. That makes the band 0.19 eV wide at half its height in the cold, and 0.34 eV at 300 K. The two states' parabolas cross 0.42 eV up, which is the classical barrier to capture without light. Any error in HSE06's gap passes into these energies. Stiff modes rule the phonons' mean energy, so the Huang–Rhys factor is a lower bound. In our tests in GaN, this method's emission peaks were 0.15 to 0.9 eV too low.", "These numbers aren't settled, and are only for information. Counted from the valence-band top, the runs put the level (+2/−1) at 0.36 eV.", "With the Fermi level less than 0.49 eV below the conduction-band bottom its energy is below zero, so it would form until it had pushed the Fermi level back.", "At a charge of +2 it has in effect become Te on Mg's site beside a vacancy of Te. No barrier to that change was calculated, so a plain vacancy may persist, with other levels. Only the nearest neighbours are listed, so longer bonds may be left out."]}, "run_times": {"this_property": ["Our DFT code, r²SCAN single point, 2 runs (4 atoms): 6 s (64 k-points) and 6 s (256 k-points) on 4 vCPUs (AMD EPYC).", "Our DFT code, r²SCAN single point with band energies, 3 runs (4 atoms): from 4 s (245 k-points, bands at 4 k-points) to 9 s (64 k-points, bands at 66 k-points) on 4 vCPUs, summing to 19 s.", "Our DFT code, HSE06 single point with band energies (4 atoms, 64 k-points, bands at 1 k-point): 11 s on 16 vCPUs (AMD EPYC).", "Our DFT code, r²SCAN DFPT Γ-point phonons, permittivity and Born charges with their ground state (4 atoms, 108 k-points, further k-points of its own for the field's response): 1.9 min on 4 vCPUs (Intel Xeon Platinum 8259CL).", "pydefect, finite-size charge corrections, 41 runs: 1 to 4 s each on 4 vCPUs, summing to 91 s.", "Its runs, timed or not, include those on the perfect crystal, and any on an element, but not those behind its hull of competing phases."]}}